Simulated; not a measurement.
{"formula": "Y4RhIn", "space_group": "F-43m", "property": "relaxed structure and formation energy", "method": {"name": "r²SCAN", "program": "dft", "known_error": "On alloys and other crystals with few anions or none in our tests, it missed measured formation enthalpies by 0.05 eV per atom and volumes by 1.5% on average. Its competing phases and elements may have used any of our builds. Put on one zero, their energies agreed within 0.13 meV per atom in nine of ten, but about one magnetic run in fifty ended in another state."}, "notes": ["A learned potential took the relaxation's first steps, and DFT finished it. No distortion of lower symmetry was looked for, except any that an order of spins or orbitals brings, so the crystal may be unstable against one.", "The hull is built from a list of measured and predicted phases of these elements, in the same method. Most of those were relaxed by a learned potential and then loosely by DFT, which in a few left the potential's cell as it was.", "In our tests the cohesive energies of 22 transition metals missed by 0.4 eV per atom on average, and a compound carries its elements' errors in proportion.", "The states at the Fermi level are averaged over about 0.1 eV.", "A label such as Y1 counts that element's sites, in the structure's order.", "The formation energy is relative to hcp Y (ferromagnetic in r²SCAN, unlike the real metal; the moments lower that metal by about 40 meV per Y atom), fcc Rh and tetragonal In.", "Our list of phases has no other structure of this formula, so none was compared."], "values": {"formation_energy_eV_per_atom": -0.607, "energy_above_hull_meV_per_atom": 0, "cohesive_energy_eV_per_atom": 4.66, "band_gap_eV": 0.0, "states_at_fermi_level_per_eV_per_atom": 0.54, "unenhanced_sommerfeld_coefficient_mJ_per_K2_per_mol_of_atoms": 1.27, "density_g_per_cm3": 5.95, "volume_Å3_per_atom": 26.67, "magnetic_order": "none", "dimensions_of_bonding": 3, "is_polar": false, "nearest_neighbours_Å": {"Y–Rh": 2.82, "In–In": 3.21, "Y–In": 3.25}, "neighbours": {"Y1": "3 Rh at 2.84 Å, 3 In at 3.46 Å and 6 Y (3 at 3.48 and 3 at 3.64 Å)", "Y2": "2 In at 3.25 Å, 2 Rh at 3.48 Å and 10 Y (2 at 3.48, 4 at 3.62 and 4 at 3.65 Å)", "Y3": "2 Rh at 2.82 Å (153° apart), 2 In at 3.50 Å and 10 Y (4 at 3.62, 2 at 3.64 and 4 at 3.68 Å)", "Rh": "9 Y (3 at 2.82, 3 at 2.84 and 3 at 3.48 Å)", "In": "3 In at 3.21 Å and 9 Y (3 at 3.25, 3 at 3.46 and 3 at 3.50 Å) [icosahedron]"}, "lowest_mixture_of_other_formulas": [{"formula": "Y14Rh3In3", "space_group": "P4_2/nmc", "share_of_atoms": 0.496, "formation_energy_eV_per_atom": -0.561, "structure_is_from": "the Materials Project"}, {"formula": "Y8RhIn3", "space_group": "P6_3mc", "share_of_atoms": 0.255, "formation_energy_eV_per_atom": -0.57, "structure_is_by_analogy": true}, {"formula": "Y21Rh10In4", "space_group": "I4/mcm", "share_of_atoms": 0.248, "formation_energy_eV_per_atom": -0.734, "structure_is_by_analogy": true}], "energy_above_that_mixture_meV_per_atom": -1}, "structure": {"cell": {"a": 13.68}, "sites": [["Y", "16e", 0.0992, 0.0992, 0.0992], ["Y", "24f", 0.3113, 0, 0], ["Y", "24g", 0.56, 0.25, 0.25], ["Rh", "16e", 0.8919, 0.8919, 0.8919], ["In", "16e", 0.3329, 0.3329, 0.3329]], "relaxed_in": "r²SCAN", "before_relaxation": {"source": "a calculated one from the Alexandria database", "space_group": "F-43m", "cell": {"a": 13.707}, "sites": [["Y", "16e", 0.1, 0.1, 0.1], ["Y", "24f", 0.3118, 0, 0], ["Y", "24g", 0.5592, 0.25, 0.25], ["Rh", "16e", 0.892, 0.892, 0.892], ["In", "16e", 0.3332, 0.3332, 0.3332]]}}, "notes_on_the_results": {"notes": ["The relaxed crystal is itself among the listed phases, one built by analogy with a form of Tb₄RhIn.", "No lower state came from starting with parallel or opposed spins."]}, "run_times": {"relaxation_and_ground_state": ["The learned potential PET-MAD, first guess at the structure, which DFT may not use (24 atoms): 9 s on 4 vCPUs (Intel Xeon).", "r²SCAN single point, 3 runs (24 atoms): from 15 s (4×4×4 k-mesh, light settings) to 32 s (16 k-points, spin-polarised) on 4 vCPUs, summing to 67 s.", "r²SCAN single point, 9 runs (spin-polarised, light settings): from 9 s (24 atoms, 4×4×4 k-mesh) to 43 s (48 atoms, 32 k-points) on 16 vCPUs, summing to 3.7 min.", "r²SCAN relaxation, 2 runs (24 atoms, 4 steps): 9 s (3×3×3 k-mesh) and 23 s (4×4×4 k-mesh) on 16 vCPUs (Intel Xeon).", "r²SCAN single point with band energies (24 atoms, 4×4×4 k-mesh, bands at 32 k-points): 22 s on 16 vCPUs (Intel Xeon).", "Together these used 79 vCPU-minutes."]}}